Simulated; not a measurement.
{"material": "amorphous H₃₈C₃₁Si₃₁ at 1.929 g/cm³", "family": "covalent amorphous films", "design": {"base": "C", "second": "H", "second_percent": 38, "third": "Si", "third_percent": 31, "fourth": null, "fourth_percent": 0, "packing": 86}, "nominal_atomic_percent": {"C": 31.0, "H": 38.0, "Si": 31.0}, "method": "One cell of this glass, which learned potentials quenched from the melt and DFT then relaxed. One cell's values scatter about the glass's. Springs hindered gas molecules from forming while it was hot, and where there is Si they also hinder any O from bonding to C or H. The density is an input. So fast a quench leaves far more dangling bonds than a real film has, and the composition may really crystallise or unmix. VASP then calculated the cells in r²SCAN+rVV10 at one k-point, without spin. A learned potential proposes how the ions follow a strain or a field, and directions in which it slides are pinned. That can leave one cell's modulus a fifth too high. The moduli are Voigt's averages, an upper bound. Neighbours are counted within 0.4 Å of the sum of their covalent radii but not across four-membered rings, and their means are over the atoms other than hydrogen. The mean bond length averages each kind of bond's median, and leaves out bonds to hydrogen. The formation energy is from the elements' crystals and molecules, with no correction. The electrons' responses are plain r²SCAN's. The spectrum is of independent electrons on a finer mesh, with the empty bands raised by HSE06's shift. The index is at 633 nm, from ε∞ in a finite field, with that spectrum's dispersion.", "check_against_measurements": {"summary": "Against measurements on deposited films, at their measured densities, this method's mean error, and its root-mean-square error in a change, were: Young's modulus 15% high and 31% (9 cases, and 4 with no value); index 31% high and 76% (10 cases, and 7 with no value); dielectric constant κ 4% low and 23% (13 cases, and 1 with no value). Over amorphous materials of all sorts, they were 1% high and 2% for 50 bond lengths, and 1% high and 13% for 53 coordination numbers. The index did no better than predicting no change. No formation energy or thermal conductivity was compared.", "properties": {"Young's modulus": {"bar": "missed, with an error in a change of 31%, against a bar of 22% and 143% for predicting no change", "least_change_taken_as_resolved": "37%"}, "dielectric constant κ": {"bar": "missed, with an error in a change of 23%, against a bar of 15% and 40% for predicting no change", "least_change_taken_as_resolved": "27%"}, "mean bond length": {"bar": "missed, with an error in a change of 2.7% among films, against a bar of 2% and 22% for predicting no change", "least_change_taken_as_resolved": "4%"}, "mean coordination number": {"bar": "missed, with an error in a change of 13% (15% among films), against a bar of 10% and 69% for predicting no change", "least_change_taken_as_resolved": "17%"}}, "failed": {"refractive index": "an error in a change of 76%, against a bar of 3.5% and 18% for predicting no change"}}, "atoms_in_the_cell": {"C": 42, "H": 52, "Si": 42}, "density_g_per_cm3": 1.929, "youngs_modulus_gpa": 98.547, "mean_coordination": 3.976, "mean_bond_length_angstrom": 1.902, "formation_energy_ev_per_atom": -0.017, "pressure_gpa": -2.904, "refractive_index": 2.148, "bulk_modulus_gpa": 52.876, "shear_modulus_gpa": 41.428, "electronic_dielectric_constant": 4.371, "hse06_gap_between_levels_at_gamma_ev": 1.455, "failures": [], "structure_from_the_learned_potential": {"cubic_cell_side_angstrom": 11.434, "positions_angstrom": {"C": [[1.295, 7.63, 3.599], [5.588, 6.66, 1.202], [4.154, 6.299, 3.858], [5.519, 5.438, 6.547], [2.929, 0.392, 10.235], [5.281, 0.404, 8.563], [1.063, 6.897, 10.265], [2.074, 10.09, 1.399], [10.988, 5.551, 4.744], [0.952, 8.044, 6.368], [10.936, 8.687, 1.089], [3.808, 8.904, 5.336], [2.974, 1.328, 2.575], [2.823, 10.422, 7.372], [5.403, 10.505, 2.185], [11.193, 0.183, 2.618], [0.934, 9.704, 9.74], [2.378, 5.039, 6.271], [9.938, 11.087, 10.817], [7.152, 4.098, 0.47], [7.605, 10.555, 4.25], [6.723, 4.708, 3.311], [6.813, 7.743, 4.074], [4.294, 3.969, 1.716], [9.661, 3.364, 2.429], [7.961, 8.921, 1.646], [1.899, 4.43, 3.328], [2.449, 6.988, 1.348], [10.009, 8.674, 4.045], [4.44, 0.443, 4.983], [4.333, 3.377, 4.657], [9.73, 8.243, 9.657], [3.331, 7.373, 8.04], [4.947, 8.98, 2.365], [8.696, 0.345, 1.686], [9.644, 2.673, 10.94], [3.7, 8.713, 10.787], [11.221, 5.258, 1.122], [2.893, 1.971, 7.227], [6.003, 1.916, 2.646], [1.558, 10.478, 4.428], [8.933, 6.18, 2.591]], "H": [[5.481, 2.274, 6.773], [4.178, 6.679, 8.029], [0.632, 6.309, 9.44], [8.752, 10.53, 8.421], [5.845, 0.153, 7.664], [1.132, 4.147, 2.605], [6.978, 1.428, 2.591], [4.591, 9.021, 10.224], [8.183, 11.382, 4.654], [7.497, 9.824, 10.28], [5.837, 6.481, 6.565], [7.521, 0.975, 10.648], [8.284, 5.789, 5.301], [11.124, 4.791, 7.286], [0.607, 3.132, 5.408], [3.799, 0.788, 10.769], [10.386, 11.142, 5.324], [3.127, 9.953, 1.703], [6.395, 4.856, 6.256], [6.614, 10.617, 4.695], [5.231, 10.76, 1.126], [7.029, 2.64, 5.1], [5.665, 1.356, 8.934], [2.085, 4.591, 11.314], [1.968, 1.632, 6.735], [5.296, 5.131, 7.569], [5.524, 11.083, 9.316], [0.278, 1.017, 9.07], [9.073, 7.46, 10.044], [5.312, 11.383, 5.426], [8.244, 8.734, 6.244], [7.392, 2.993, 9.36], [7.999, 9.021, 0.559], [3.643, 4.321, 0.912], [5.336, 2.078, 11.36], [9.31, 1.417, 4.264], [9.152, 3.944, 6.3], [3.584, 6.054, 10.258], [9.933, 7.994, 8.61], [0.014, 10.465, 7.342], [3.003, 1.441, 1.477], [7.673, 6.619, 10.951], [2.11, 1.078, 10.492], [3.616, 4.23, 8.628], [5.764, 5.573, 10.052], [0.483, 2.618, 0.951], [8.679, 4.938, 9.772], [1.286, 3.795, 8.523], [9.418, 6.304, 6.988], [5.373, 9.136, 7.631], [10.257, 2.457, 10.054], [10.454, 5.886, 0.652]], "Si": [[3.277, 3.176, 3.094], [1.392, 5.828, 0.319], [4.896, 8.07, 4.086], [4.12, 5.103, 5.339], [1.085, 4.479, 4.993], [11.326, 8.339, 10.613], [3.973, 8.927, 7.194], [2.54, 3.744, 7.741], [9.518, 8.006, 2.238], [10.398, 5.102, 2.928], [10.031, 5.135, 6.321], [4.117, 7.871, 1.002], [10.689, 3.452, 0.864], [6.513, 5.785, 11.319], [8.884, 9.901, 9.758], [7.66, 6.127, 4.007], [4.685, 0.602, 3.081], [3.106, 10.716, 5.493], [6.118, 3.144, 4.047], [4.282, 2.051, 5.94], [5.703, 2.937, 1.08], [2.461, 6.253, 3.066], [5.169, 5.416, 2.515], [6.507, 7.974, 2.173], [2.066, 6.722, 6.913], [11.059, 10.469, 4.197], [10.288, 10.626, 1.26], [1.162, 9.598, 7.734], [11.363, 11.197, 9.771], [1.635, 11.393, 2.72], [2.881, 7.294, 9.867], [8.097, 4.466, 2.05], [7.397, 10.592, 2.38], [8.812, 1.018, 11.375], [8.202, 8.893, 4.765], [11.275, 7.428, 4.75], [9.716, 1.478, 2.849], [3.418, 0.478, 8.384], [2.016, 8.706, 4.845], [1.245, 8.423, 1.86], [8.187, 3.685, 10.405], [2.438, 10.127, 10.92]]}}, "structure_relaxed_by_dft": {"cubic_cell_side_angstrom": 11.434, "positions_angstrom": {"C": [[1.311, 7.651, 3.61], [5.583, 6.685, 1.179], [4.177, 6.327, 3.852], [5.561, 5.477, 6.542], [2.981, 0.406, 10.295], [5.32, 0.414, 8.586], [1.058, 6.893, 10.267], [2.081, 10.119, 1.463], [11.001, 5.544, 4.738], [0.926, 8.064, 6.392], [10.959, 8.723, 1.083], [3.83, 8.906, 5.384], [3.012, 1.341, 2.634], [2.834, 10.439, 7.445], [5.444, 10.531, 2.166], [11.23, 0.243, 2.803], [0.826, 9.788, 9.844], [2.4, 5.068, 6.276], [9.331, 11.11, 10.047], [7.151, 4.118, 0.445], [7.67, 10.588, 4.184], [6.749, 4.736, 3.304], [6.827, 7.769, 4.024], [4.32, 3.983, 1.735], [9.638, 3.367, 2.406], [7.988, 8.917, 1.587], [1.928, 4.452, 3.323], [2.449, 7.002, 1.34], [10.028, 8.688, 4.046], [4.472, 0.451, 5.013], [4.367, 3.399, 4.674], [9.74, 8.112, 9.561], [3.326, 7.366, 8.062], [4.966, 9.018, 2.355], [8.864, 0.303, 1.546], [9.611, 2.619, 10.889], [3.653, 8.751, 10.796], [11.223, 5.234, 1.112], [2.924, 1.999, 7.264], [6.051, 1.929, 2.636], [1.574, 10.482, 4.517], [8.958, 6.204, 2.582]], "H": [[5.517, 2.306, 6.802], [4.161, 6.657, 8.04], [0.616, 6.3, 9.447], [8.192, 9.69, 7.946], [5.887, 0.198, 7.678], [1.176, 4.164, 2.584], [7.03, 1.438, 2.59], [4.532, 9.083, 10.223], [8.273, 11.391, 4.604], [7.282, 9.271, 10.059], [5.828, 6.535, 6.634], [7.236, 1.234, 10.976], [8.291, 5.874, 5.316], [11.093, 4.565, 7.24], [0.646, 3.122, 5.379], [3.896, 0.706, 10.823], [10.366, 11.097, 5.465], [3.137, 9.993, 1.753], [6.459, 4.959, 6.186], [6.666, 10.705, 4.594], [5.233, 10.8, 1.111], [7.045, 2.648, 5.111], [5.71, 1.351, 8.999], [2.121, 4.59, 11.349], [1.984, 1.659, 6.795], [5.372, 5.077, 7.542], [5.562, 11.06, 9.31], [0.315, 1.064, 9.878], [9.164, 7.242, 9.897], [5.333, 11.38, 5.474], [8.206, 8.694, 6.193], [7.321, 2.992, 9.34], [8.084, 9.048, 0.503], [3.657, 4.333, 0.937], [5.257, 2.151, 11.342], [9.184, 1.431, 4.199], [9.11, 3.882, 6.115], [3.604, 6.073, 10.304], [10.107, 7.842, 8.557], [0.016, 10.589, 7.325], [3.001, 1.438, 1.531], [7.671, 6.644, 10.939], [2.214, 1.142, 10.565], [3.689, 4.278, 8.628], [5.73, 5.586, 10.038], [0.456, 2.59, 0.972], [8.641, 4.916, 9.725], [1.333, 3.874, 8.567], [9.41, 6.17, 7.007], [5.378, 9.132, 7.696], [10.235, 2.454, 10.0], [10.467, 5.894, 0.658]], "Si": [[3.308, 3.199, 3.11], [1.391, 5.826, 0.316], [4.915, 8.098, 4.086], [4.153, 5.138, 5.34], [1.113, 4.488, 4.987], [11.283, 8.343, 10.593], [3.976, 8.935, 7.252], [2.581, 3.785, 7.769], [9.555, 8.058, 2.216], [10.402, 5.091, 2.914], [10.031, 5.031, 6.287], [4.11, 7.902, 0.995], [10.649, 3.412, 0.814], [6.507, 5.802, 11.291], [8.584, 9.622, 9.383], [7.69, 6.159, 3.997], [4.737, 0.615, 3.098], [3.127, 10.718, 5.557], [6.153, 3.166, 4.041], [4.315, 2.069, 5.97], [5.72, 2.955, 1.065], [2.474, 6.28, 3.061], [5.186, 5.445, 2.505], [6.528, 8.0, 2.134], [2.058, 6.753, 6.93], [11.071, 10.506, 4.304], [10.6, 10.807, 1.204], [1.102, 9.745, 7.872], [11.099, 11.227, 10.326], [1.657, 11.417, 2.815], [2.875, 7.3, 9.886], [8.102, 4.496, 2.016], [7.517, 10.603, 2.298], [8.679, 0.91, 11.186], [8.215, 8.912, 4.728], [11.276, 7.44, 4.766], [9.714, 1.473, 2.817], [3.449, 0.499, 8.445], [2.025, 8.708, 4.889], [1.254, 8.443, 1.868], [8.169, 3.651, 10.369], [2.364, 10.168, 10.958]]}}, "run_times": ["melt and quenches on learned NEPs in LAMMPS, and an anneal on PET-MAD-S 1.6, 6 runs (136 to 138 atoms): 5,740 to 8,972 s each on 4 vCPUs (AMD EPYC).", "r²SCAN+rVV10 relaxation in VASP, 6 runs (136 to 138 atoms): 414 to 1,141 s each on 16 vCPUs (AMD EPYC, Intel Xeon).", "r²SCAN response to a field in VASP, 3 runs (136 to 138 atoms): 1,172 to 1,485 s each on 16 vCPUs (AMD EPYC, Intel Xeon).", "r²SCAN+rVV10 force constants in VASP, 2 runs (136 atoms): 523 to 644 s each on 16 vCPUs (AMD EPYC, Intel Xeon).", "r²SCAN+rVV10 elastic constants in VASP, 6 runs (136 to 138 atoms): 794 to 1,250 s each on 16 vCPUs (AMD EPYC, Intel Xeon).", "HSE06 levels in VASP, 4 runs (136 to 138 atoms): 56 to 602 s each on 16 vCPUs (AMD EPYC).", "r²SCAN optical spectrum in VASP, 4 runs (136 to 138 atoms): 377 to 577 s each on 16 vCPUs (AMD EPYC, Intel Xeon).", "r²SCAN response to a field in VASP, with no result: 89 s on 16 vCPUs (AMD EPYC).", "r²SCAN response to a field in VASP (again, by damped steps, as the Born charges had missed their sum rule) (138 atoms): 1,313 s on 16 vCPUs (AMD EPYC).", "r²SCAN+rVV10 force constants in VASP, with no result: 1,030 s on 16 vCPUs (AMD EPYC)."]}